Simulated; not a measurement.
{"formula": "Zr2Pd9Au", "space_group": "P4/mmm", "property": "optical response and colour of a metal", "method": {"name": "r²SCAN", "program": "dft", "known_error": "In our tests on 21 metals, its reflectance near 633 nm missed the measured one by 4 percentage points in the median, but by 19 to 28 in copper, TiN and AuAl₂, and in an earlier test by 38 in VN."}, "notes": ["The spectrum is that of independent particles, without local fields or spin–orbit coupling. The free electrons' damping isn't calculated, but taken as 0.1 eV. The transitions between bands are smeared by 0.1 eV, and their lifetimes, which would smooth peaks and dips, are left out.", "A reflectance is a flat surface's at normal incidence, and the colour is that of its mirror reflection in daylight. They and ε are means over polarisations. The film is free-standing and has that mean ε, and the sunlight is AM1.5G. The sphere is far smaller than the wavelength, and a value for a range is a mean over photon energy. The dip is the lowest clear local minimum from 390 to 750 nm, and its place is only rough.", "The lowest plasmon is taken as the first energy at which ε₁ rises through zero with an ε₂ under 2, or under 5 if that zero is sharp. The strongest peak of energy loss can lie far higher. Over 8 eV ε₁ often grazes zero, so the plasmon can be many eV wide, and another zero could have counted. Its energy hasn't been tested against measurement."], "values": {"unscreened_plasma_energy_of_free_electrons_eV": 3.92, "least_unscreened_plasma_energy_over_polarisations_eV": 2.13, "polarisation_of_plasmon_and_onset": "across c", "lowest_plasmon_eV": 8.98, "interband_onset_eV": null, "reflectance_percent": {"450 nm": 60, "550 nm": 64, "633 nm": 60, "650 nm": 59}, "permittivity_at_633_nm": {"ε1": 18, "ε2": 39}, "dip_in_reflectance": {"wavelength_nm": 390, "reflectance_percent": 53}, "interband_ε2": {"0.5 eV": 38, "0.75 eV": 31, "1 eV": 25, "1.25 eV": 15, "1.5 eV": 16, "2 eV": 39, "3 eV": 16, "5 eV": 7.4}, "colour_CIELAB": {"L*": 84, "a*": -5, "b*": 3, "C*": 6}, "sunlight_absorbed_by_an_opaque_piece_percent": 43, "daylight_through_a_10_nm_film_percent": 10, "width_of_hyperbolic_range_eV": 0.0, "absorption_of_a_small_sphere_in_water_um2_per_um3": {"400 to 700 nm": 10, "700 to 1350 nm": 4.3}, "mean_interband_ε2_from_800_to_2500_nm": 24}, "structure": {"cell": {"a": 3.989, "c": 11.986}, "sites": [["Zr", "2g", 0, 0, 0.3286], ["Pd", "1c", 0.5, 0.5, 0], ["Pd", "2e", 0, 0.5, 0.5], ["Pd", "2h", 0.5, 0.5, 0.3358], ["Pd", "4i", 0, 0.5, 0.1711], ["Au", "1a", 0, 0, 0]], "relaxed_in": "r²SCAN", "starting_structure": "a calculated one from the Alexandria database"}, "ground_state": {"method": "r²SCAN", "program": "dft", "energy_above_hull_meV_per_atom": 0, "magnetic_order": "none"}, "notes_on_the_results": {"notes": ["The free electrons' plasma energy is 3.92 eV (4.6 across c and 2.1 along c). The plasmon is given for light polarised across c, where the crystal conducts best. That polarisation's ε₁ first rises through zero at 1.05 eV, but with an ε₂ of 16 that is too damped to count as a plasmon. The lowest zero that is sharp, or has little loss, is the plasmon at 8.98 eV.", "Up to 8 eV, the mean ε₂ of the transitions between bands has a local peak of 41 at 2.2 eV. For light polarised across c, the ε₂ of the transitions between bands is already over 1 at 0.3 eV, the lowest energy that is looked at, so no onset is given. A clear window, in which it stays under 1 just above the plasmon, is looked for only where the plasmon lies under 5 eV.", "At 633 nm, depending on the polarisation, it reflects 59% across c and 62% along c, a contrast of 3 points.", "Between 0.5 and 5 eV, a small sphere of it in water absorbs with its most prominent peak at 1.14 eV, where its cross-section for each volume is 5.8 μm² per μm³ and ε is 3.9 + 15i for the polarisation that absorbs most. By 5 eV that cross-section has risen further, to 71. The sphere's plasmon needs ε₁ near −3.5 and a small ε₂.", "From 0.3 eV, the lowest energy that is looked at, to 1.00 eV, ε₁ is negative for one polarisation and positive for another. But to count as hyperbolic it has to be larger in size than ε₂ in both, and no such range is 0.05 eV wide. Within that stretch it comes nearest at 0.52 eV, where ε is −52 + 51i across c and 41 + 44i along c."]}, "run_times": {"this_property": ["r²SCAN single point with independent-particle optics (12 atoms, 324 k-points, 162-point k-mesh for the optics, 217 bands, k·p interpolation between the k-points): 4.2 min on 4 vCPUs (AMD EPYC)."]}}